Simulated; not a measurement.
{"formula": "Pu2Zr2O7", "space_group": "Fd-3m", "property": "refractive index and optical absorption", "method": {"name": "r²SCAN by independent particles, moved to HSE06's gap, without excitons, local fields, phonons or spin–orbit coupling", "program": "dft", "known_error": "We have no test on magnets, and in our tests on 54 other crystals with direct gaps over 1.2 eV, it missed the refractive index measured below the gap by 3% on average."}, "notes": ["Spin–orbit coupling, which is left out, splits a partly filled f shell, and may change the gap and this spectrum markedly.", "The onsets share the error of HSE06's gap. We have no test on such magnets, and in our tests on four magnetic dioxides of actinides HSE06 missed the measured gap by 0.3 eV on average.", "The remaining notes are on the crystal's structure and ground state.", "A partly filled 5f shell has several states in r²SCAN, and a calculation can end in one that is up to 0.1 eV per atom above the lowest, with another gap and another ranking of the magnetic orders.", "r²SCAN puts the filled 5f levels of plutonium too high and the empty ones too low, so the real gap may be much wider than r²SCAN's, as it was by 1.5 to 2 eV in our tests of three dioxides.", "With spin–orbit coupling a gap in r²SCAN is usually too narrow, so it needn't be nearer the real one than the gap without.", "r²SCAN can choose the wrong magnetic order, or give one to a crystal that really has none."], "caution": "Some of these results are doubtful; see the notes after them.", "values": {"refractive_index_at_long_wavelengths": 2.17, "electronic_permittivity": 4.71, "refractive_index_at_589_nm": 2.29, "abbe_number": null, "onset_of_direct_absorption_at_1_per_μm_eV": 2.54, "onset_above_band_gap_eV": 0.07, "onset_of_direct_absorption_at_10_per_μm_eV": 2.97, "direct_absorption_at_589_nm_per_μm": 0, "efficiency_of_an_ideal_solar_cell_0.5_μm_thick_by_direct_absorption_percent": 11.5}, "structure": {"origin_choice": 2, "cell": {"a": 10.669}, "sites": [["Pu", "16c", 0, 0, 0], ["Zr", "16d", 0.5, 0.5, 0.5], ["O", "8a", 0.125, 0.125, 0.125], ["O", "48f", 0.4148, 0.125, 0.125]], "relaxed_in": "r²SCAN", "starting_structure": "a guess, made by putting other elements into another crystal's structure, and relaxing or resizing it with learned potentials"}, "ground_state": {"method": "r²SCAN", "program": "dft", "energy_above_hull_meV_per_atom": 0, "magnetic_order": "ferromagnetic"}, "notes_on_the_results": {"notes": ["Every transition is moved up by 1.66 eV, which makes the least direct gap 2.47 eV, as in HSE06. That is also its band gap.", "The transition across r²SCAN's least direct gap, at Γ, is forbidden or nearly so: its Kane energy 2|p|²/m is under 0.01 eV. The first transition at that point whose mean Kane energy is 1 eV or more lies 2.81 eV higher.", "Up to 9 eV, the mean ε₂, smoothed by 0.1 eV, has peaks of 2.8 at 3.2 eV, 1.5 at 5.4 eV, 5.4 at 7.6 eV and 6.4 at 8.3 eV.", "The index rises by 0.2261 from 656 to 486 nm, for an Abbe number of 5.7, which doesn't count, since the crystal absorbs at or near those wavelengths.", "Sunlight (AM1.5G) offers 6.6 mA/cm² above the band gap of 2.47 eV, of which a film 500 nm thick on a mirror, with no reflection at its front, absorbs 5.8. With only the radiative loss of a perfect absorber with that gap, a film's efficiency would be 11.5%. That is as uncertain as the absorption near the edge.", "The shift exceeds the gap that it corrects, so the strength of the absorption near the edge is uncertain. Where that absorption is strong, the index is uncertain too, even at long wavelengths. In a magnet one shift for all transitions is crude, and those within an ion's own shell, which colour many such crystals, are missing. With Pu, spin–orbit coupling could lower the edge by anything from almost nothing to about 1.2 eV, and no value from this spectrum is corrected for that. If p, d or f levels of Pu form a band edge, spin–orbit coupling mixes them, which can brighten a weak or forbidden transition, though not one that parity forbids. r²SCAN misplaces the f levels of Pu, so the transitions from or to them are unreliable.", "The remaining notes are on the crystal's structure and ground state.", "The ground state's moments on plutonium are the spins alone, without the orbital moments that spin–orbit coupling brings. The real moments on plutonium, and their order, may be quite different, or they may vanish."]}, "run_times": {"this_property": ["HSE06 single point with band energies, 2 runs (22 atoms, 3×3×3 k-mesh, bands at 3 k-points, spin-polarised): 2.7 to 3.3 min each on 16 vCPUs (Intel Xeon).", "PBEsol+U single point, 2 runs (22 atoms, 2×2×2 k-mesh, spin-polarised): 12 to 13 s each on 4 vCPUs (Intel Xeon).", "PBEsol+U search for the lowest filling of the orbitals (22 atoms, 2×2×2 k-mesh, spin-polarised, light settings): 92 s on 4 vCPUs (Intel Xeon).", "r²SCAN single point with independent-particle optics, 2 runs (22 atoms, 128 k-points, spin-polarised): 92 s (1 k-point for the optics, 97 empty bands) and 26 min (134 empty bands, k·p interpolation between the k-points) on 4 vCPUs (Intel Xeon).", "Together these used 3.5 vCPU-hours."]}}